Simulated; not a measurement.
{"formula": "Sc6Ni5", "space_group": "Immm", "property": "electric field gradients and quadrupole couplings", "method": {"name": "r²SCAN", "program": "our DFT code", "known_error": "In our tests on 74 crystals, 83 quadrupole couplings of various elements lay typically 10% from the measured ones, and within 25% four times in five, though small ones can be far off."}, "notes": ["The gradients are for atoms at rest. Vzz is the tensor's principal value of largest size. A coupling is the size of eQVzz/h, for the isotope's tabulated quadrupole moment Q (Stone, IAEA, INDC(NDS)-0833, 2021). A site's number counts its element's sites in the structure's order."], "caution": "Some of these results are doubtful; see the notes after them.", "values": {"sites": {"Sc1": {"Vzz_1e21_V_per_m2": 2.18, "asymmetry": 0.99, "isotope": "45Sc", "quadrupole_coupling_size_MHz": 11.6, "highest_NQR_line_MHz": 2.22}, "Sc2": {"Vzz_1e21_V_per_m2": 2.61, "asymmetry": 0.31, "Vzz_axis": "towards a neighbouring Ni", "isotope": "45Sc", "quadrupole_coupling_size_MHz": 13.9, "highest_NQR_line_MHz": 2.94}, "Ni1": {"Vzz_1e21_V_per_m2": null}, "Ni2": {"Vzz_1e21_V_per_m2": null}, "Ni3": {"Vzz_1e21_V_per_m2": -0.87, "asymmetry": 0.01, "isotope": "61Ni", "quadrupole_coupling_size_MHz": 3.41, "highest_NQR_line_MHz": 1.7}}}, "structure": {"cell": {"a": 4.388, "b": 6.329, "c": 13.263}, "sites": [["Sc", "4g", 0, 0.2523, 0], ["Sc", "8l", 0, 0.2463, 0.3356], ["Ni", "2b", 0, 0.5, 0.5], ["Ni", "4i", 0, 0, 0.1655], ["Ni", "4j", 0.5, 0, 0.3221]], "relaxed_in": "r²SCAN", "starting_structure": "a calculated one from the Alexandria database"}, "ground_state": {"method": "r²SCAN", "program": "our DFT code", "energy_above_hull_meV_per_atom": 31, "magnetic_order": "none"}, "notes_on_the_results": {"notes": ["In 10²¹ V/m², Vzz comes out as +0.42 (asymmetry 0.97) at Ni1 and +0.11 (asymmetry 0.42) at Ni2. That isn't given as a value, since it changes much with the k-points.", "The gradient at Ni3 is less sure than the known error says. In our repeats of gradients over 0.3 × 10²¹ V/m² that passed our other checks, our DFT code's and VASP's sizes differed by over a quarter at 17 of 48 sites of Ni and 12 of 44 of Ir, against 4% of all others.", "At Ni3, a coarser mesh of k-points may change the gradient by up to a quarter, or by 0.04 × 10²¹ V/m² where it is small.", "Where the asymmetry is near 1, Vzz's sign and axis say little."]}, "run_times": {"this_property": ["Our DFT code, r²SCAN single point with electric field gradients (11 atoms, 1,080 k-points): 22 s on 16 vCPUs (AMD EPYC).", "Our DFT code, r²SCAN single point with electric field gradients (11 atoms, 480 k-points): 43 s on 4 vCPUs (AMD EPYC).", "Together these used 8.7 vCPU-minutes."]}}